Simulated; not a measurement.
{"formula": "Sr2Zn2AsP2", "space_group": "C2/m", "property": "spin–orbit splittings at the band edges", "method": {"name": "r²SCAN with spin–orbit coupling", "program": "dft", "known_error": "In our tests on 11 semiconductors with no atom heavier than tellurium, r²SCAN's split-off energies were typically 5% under the measured ones (in Carrier and Wei, arXiv:cond-mat/0403409), while its gaps are usually too narrow, and its spin splittings have had only one test against measurement (Sakano et al., arXiv:1205.3005)."}, "notes": ["The bands, and so the gap, were made self-consistent with spin–orbit coupling, with no atom moved.", "The crystal has an inversion, which with time reversal keeps every level twofold, so no band's spins are split.", "Coordinates of k are in the reciprocal axes of the conventional cell."], "caution": "The crystal's structure or ground state is in some doubt; see the notes after the results.", "values": {"r²SCAN_gap_without_the_coupling_eV": 0.31, "r²SCAN_gap_with_the_coupling_eV": 0.3, "valence_top_at": "near k = (0.75, 0, 0.08)", "conduction_bottom_at": "near k = (0.17, 0, 0.21)", "valence_spin_splitting_meV": 0, "valence_spin_splitting_coefficient_α_eV_Å": 0, "conduction_spin_splitting_meV": 0, "conduction_spin_splitting_coefficient_α_eV_Å": 0}, "structure": {"cell": {"a": 15.97, "b": 4.178, "c": 11.759, "beta": 126.03}, "sites": [["Sr", "4i", 0.1114, 0, 0.4521], ["Sr", "4i", 0.2346, 0, 0.8399], ["Zn", "4i", 0.0891, 0, 0.1488], ["Zn", "4i", 0.4629, 0, 0.1802], ["As", "4i", 0.4256, 0, 0.3737], ["P", "4i", 0.107, 0, 0.9571], ["P", "4i", 0.3525, 0, 0.7114]], "relaxed_in": "r²SCAN", "starting_structure": "a calculated one, made by putting other elements into a structure from the Materials Project or the Crystallography Open Database and relaxing it with the learned potential PET-OMat"}, "ground_state": {"method": "r²SCAN", "program": "dft", "energy_above_hull_meV_per_atom": 13, "magnetic_order": "none"}, "notes_on_the_results": {"notes": ["Without the coupling, neither edge is a threefold level that lies clear of the other bands, so no split-off energy is given.", "The remaining notes are on the crystal's structure and ground state.", "In r²SCAN, a gap as narrow as this crystal's is often half the real one, or less."]}, "run_times": {"this_property": ["r²SCAN+SOC single point with band energies (14 atoms, 54 k-points, with a search for the band edges over many further k-points): 19 s on 16 vCPUs (AMD EPYC)."]}}